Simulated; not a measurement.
{"formula": "V3CrC", "space_group": "C2/m", "property": "magnetic moments under pressure", "method": {"name": "r²SCAN, from cells of slightly less and more volume with the shape and atoms relaxed, at 0 K", "program": "dft", "known_error": "In our tests of r²SCAN on three strongly magnetic metals, the net moment's fall with pressure was within 12% of the measured one in two of them, but three times too small in YFe₂, and in 29 crystals whose d ln m/d ln V was 1 or more, another meta-GGA found no magnetic order in half, and typically differed by a factor of two in the rest."}, "notes": ["The remaining notes are on the crystal's structure and ground state.", "r²SCAN puts the magnetic metals Cr, Fe and Co too low in energy beside many of their compounds, so one that has been made can seem unstable, most of all where that element is among its competing phases."], "caution": "The crystal's structure or ground state is in some doubt; see the notes after the results.", "values": {"log_moment_slope_with_log_volume": 10.8, "hydrostatic_bulk_modulus_GPa": 180}, "structure": {"cell": {"a": 9.123, "b": 4.12, "c": 6.675, "beta": 112.48}, "sites": [["V", "4i", 0.1077, 0, 0.2172], ["V", "4i", 0.1383, 0, 0.6445], ["V", "4i", 0.3648, 0, 0.0698], ["Cr", "4i", 0.3806, 0, 0.5578], ["C", "4i", 0.1278, 0, 0.9346]], "relaxed_in": "r²SCAN", "starting_structure": "a calculated one from the Alexandria database"}, "ground_state": {"method": "r²SCAN", "program": "dft", "energy_above_hull_meV_per_atom": 82, "magnetic_order": "antiferromagnetic"}, "notes_on_the_results": {"notes": ["With 2% less and more volume (steps of 0.02 in ln V), and the shape and atoms relaxed, in the same magnetic order, the pressure changes by +3.85 and −3.37 GPa, which is a bulk modulus of 180 GPa. Each 1% of volume changes a by 0.35%, b by 0.28% and c by 0.35%, and the angles too.", "The integral of the spin density's size, which is 0.52 μB per atom, changes by −22.12% when squeezed and by +21.26% when stretched, so d ln m/d ln V is 10.85.", "The remaining notes are on the crystal's structure and ground state.", "Only some starts reach its moments, and DFT often gives such a metal moments that the real one lacks, so this one's may not be real."]}, "run_times": {"this_property": ["r²SCAN relaxation in a fixed cell, 8 runs (20 atoms, 400 k-points, spin-polarised): from 50 s to 97 s (both of those: 4 steps) on 16 vCPUs (AMD EPYC), summing to 10 min."]}}